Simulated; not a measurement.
{"formula": "Ba4Al3Si5", "space_group": "P-6m2", "property": "relaxed structure and formation energy", "method": {"name": "r²SCAN", "program": "dft", "known_error": "On alloys and other crystals with few anions or none in our tests, it missed measured formation enthalpies by 0.05 eV per atom and volumes by 1.5% on average. Its competing phases and elements may have used any of our builds. Put on one zero, their energies agreed within 0.13 meV per atom in nine of ten, but about one magnetic run in fifty ended in another state."}, "notes": ["A learned potential took the relaxation's first steps, and DFT finished it. No distortion of lower symmetry was looked for, except any that an order of spins or orbitals brings, so the crystal may be unstable against one.", "The hull is built from a list of measured and predicted phases of these elements, in the same method. Most of those were relaxed by a learned potential and then loosely by DFT, which in a few left the potential's cell as it was.", "The states at the Fermi level are averaged over about 0.1 eV.", "A label such as Ba1 counts that element's sites, in the structure's order.", "The formation energy is relative to bcc Ba, fcc Al and diamond Si.", "Our list of phases has no other structure of this formula, so none was compared."], "structure": {"cell": {"a": 4.276, "c": 20.656}, "sites": [["Ba", "2g", 0, 0, 0.1264], ["Ba", "2g", 0, 0, 0.3815], ["Al", "1c", "1/3", "2/3", 0], ["Al", "2i", "2/3", "1/3", 0.2519], ["Si", "1d", "1/3", "2/3", 0.5], ["Si", "1e", "2/3", "1/3", 0], ["Si", "1f", "2/3", "1/3", 0.5], ["Si", "2h", "1/3", "2/3", 0.2525]], "relaxed_in": "r²SCAN", "before_relaxation": {"source": "a calculated one, made by putting other elements into a structure from the Materials Project or the Crystallography Open Database and relaxing it with the learned potential PET-OMat", "space_group": "P-6m2", "cell": {"a": 4.293, "c": 20.519}, "sites": [["Ba", "2g", 0, 0, 0.1261], ["Ba", "2g", 0, 0, 0.3808], ["Al", "1c", "1/3", "2/3", 0], ["Al", "2i", "2/3", "1/3", 0.2525], ["Si", "1d", "1/3", "2/3", 0.5], ["Si", "1e", "2/3", "1/3", 0], ["Si", "1f", "2/3", "1/3", 0.5], ["Si", "2h", "1/3", "2/3", 0.2518]]}}, "values": {"formation_energy_eV_per_atom": -0.455, "energy_above_hull_meV_per_atom": 11, "cohesive_energy_eV_per_atom": 3.98, "band_gap_eV": 0.0, "states_at_fermi_level_per_eV_per_atom": 0.44, "unenhanced_sommerfeld_coefficient_mJ_per_K2_per_mol_of_atoms": 1.04, "density_g_per_cm3": 3.91, "volume_Å3_per_atom": 27.26, "magnetic_order": "none", "dimensions_of_bonding": 3, "is_polar": false, "nearest_neighbours_Å": {"Al–Si": 2.47, "Si–Si": 2.47, "Ba–Si": 3.48, "Ba–Al": 3.58}, "neighbours": {"Ba1": "6 Al (3 at 3.58 and 3 at 3.59 Å), 6 Si at 3.59 Å and 6 Ba at 4.28 Å", "Ba2": "9 Si (6 at 3.48 and 3 at 3.63 Å), 3 Al at 3.64 Å and 6 Ba at 4.28 Å", "Al1 and Al2": "3 Si at 2.47 Å and 6 Ba at 3.58 to 3.64 Å", "Si1 and Si3": "3 Si at 2.47 Å and 6 Ba at 3.48 Å", "Si2 and Si4": "3 Al at 2.47 Å and 6 Ba at 3.59 to 3.63 Å"}, "lowest_mixture_of_other_formulas": [{"formula": "BaAlSi", "space_group": "P-6m2", "share_of_atoms": 0.75, "formation_energy_eV_per_atom": -0.471, "structure_is_by_analogy": true}, {"formula": "BaSi2", "space_group": "Pnma", "share_of_atoms": 0.25, "formation_energy_eV_per_atom": -0.456, "structure_is_from": "the Materials Project"}], "energy_above_that_mixture_meV_per_atom": 11}, "notes_on_the_results": {"notes": ["No moments survive from a start with parallel spins."]}, "run_times": {"relaxation_and_ground_state": ["The learned potential PET-MAD, first guess at the structure, which DFT may not use (12 atoms): 14 s on 4 vCPUs (AMD EPYC).", "r²SCAN single point, 4 runs (12 atoms): from 10 s (128 k-points, light settings) to 41 s (54 k-points, spin-polarised) on 4 vCPUs (AMD EPYC), summing to 94 s.", "r²SCAN relaxation (12 atoms, 162 k-points, 4 steps): 10 s on 16 vCPUs (AMD EPYC).", "r²SCAN single point with band energies (12 atoms, 162 k-points, bands at 90 k-points): 14 s on 16 vCPUs (AMD EPYC).", "Together these used 14 vCPU-minutes."]}}